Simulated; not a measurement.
{"formula": "In4(P2S6)3", "space_group": "P2_1/c", "property": "the gap in a hybrid made for molecules, with unscreened exchange at long range", "method": {"name": "a long-range corrected hybrid, starting from the crystal as relaxed in r²SCAN+rVV10", "program": "dft", "settings": {"hybrid": "LC-wPBE"}, "run_in": "LC-ωPBE", "as_run": ["The DFT code calculated the crystal as relaxed in r²SCAN+rVV10, with no atom moved, in LC-ωPBE, which has no exact exchange at short range and 100% at long range, on PBE."], "in_general": "CAM-B3LYP (Yanai et al., 2004) and LC-ωPBE (Vydrov and Scuseria, 2006) lack a crystal's screening. Spin–orbit coupling and zero-point motion are left out. Allowing for those, in our tests CAM-B3LYP's gaps were 1 to 3 eV too wide in semiconductors and main-group oxides, and LC-ωPBE's 4 to 5, reaching 5 and 7 with partly filled d shells. CAM-B3LYP was within about 1 eV in alkali halides and alkaline-earth fluorides. The DFT code gives the levels and the moments. Our own scripts find the band edges, taking levels between the k-mesh's points from a like hybrid of shorter range."}, "notes": ["The DFT code calculated the crystal as relaxed in r²SCAN+rVV10, with no atom moved, in LC-ωPBE, which has no exact exchange at short range and 100% at long range, on PBE."], "structure": {"cell": {"a": 6.854, "b": 10.537, "c": 18.248, "beta": 107.34}, "sites": [["In", "4e", 0.0004, 0.1497, 0.3242], ["In", "4e", 0.002, 0.179, 0.0107], ["P", "4e", 0.1691, 0.0085, 0.8533], ["P", "4e", 0.1711, 0.5129, 0.6861], ["P", "4e", 0.1704, 0.0035, 0.516], ["S", "4e", 0.2463, 0.5057, 0.584], ["S", "4e", 0.2469, 0.5107, 0.9184], ["S", "4e", 0.2465, 0.1739, 0.9158], ["S", "4e", 0.2538, 0.0183, 0.7571], ["S", "4e", 0.2517, 0.6579, 0.0818], ["S", "4e", 0.2587, 0.6523, 0.4136], ["S", "4e", 0.2581, 0.6734, 0.7459], ["S", "4e", 0.2601, 0.1487, 0.2448], ["S", "4e", 0.2606, 0.1554, 0.5851]], "relaxed_in": "r²SCAN+rVV10", "starting_structure": "a measured one from the Crystallography Open Database"}, "values": {"band_gap_by_LC-ωPBE_in_eV": 7.55}, "notes_on_the_results": {"notes": ["Band gap (LC-ωPBE): 7.55 eV, indirect, from the zone-boundary point k = (0.5, 0, 0) to Γ. The least direct gap is 7.64 eV, at Γ. r²SCAN+rVV10's own gap is 1.93 eV, and its least direct gap is 2.00 eV. Here k is in the reciprocal axes of the conventional cell."]}, "run_times": {"this_calculation": ["LC-ωPBE single point (56 atoms, 4 k-points): 9.0 min on 32 vCPUs (Intel Xeon).", "The DFT code, double-range-separated hybrid single point with band energies (56 atoms, 4 k-points, bands at 7 k-points): 10 min on 32 vCPUs (Intel Xeon).", "Together these used 10 vCPU-hours."]}}